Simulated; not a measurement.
{"title": "Selective deposition: Ru(EtCp)(dmpd) [(2,4-dimethylpentadienyl)(ethylcyclopentadienyl)ruthenium] on a layer of the inhibitor SiMe₃(NMe₂) [(dimethylamino)trimethylsilane] on methylated amorphous SiO₂ (a model of SiOCH), with 2.8 Si–CH₃ and 1.4 OH per nm²", "layer": {"each_molecule_binds_by": "SiMe₃(NMe₂) + H* → SiC₃H₉* + C₂H₇N", "molecules_in_the_full_cell": 1, "molecules_per_nm2": 0.7, "note": "The layer is taken as given here, whether or not it would form and last at a process's temperature."}, "notation": "A star marks what is bound to the surface, and an inhibitor's group is written as its formula in square brackets.", "series": [{"series": "Selective deposition: Ru(EtCp)(dmpd) [(2,4-dimethylpentadienyl)(ethylcyclopentadienyl)ruthenium] on a layer of SiMe₃(NMe₂) [(dimethylamino)trimethylsilane] on each surface", "what_changes": "the surface"}, {"series": "Selective deposition: each precursor on a layer of SiMe₃(NMe₂) [(dimethylamino)trimethylsilane] on methylated amorphous SiO₂ (a model of SiOCH), with 2.8 Si–CH₃ and 1.4 OH per nm²", "what_changes": "the precursor"}, {"series": "Selective deposition: Ru(EtCp)(dmpd) [(2,4-dimethylpentadienyl)(ethylcyclopentadienyl)ruthenium] on a layer of each inhibitor on methylated amorphous SiO₂ (a model of SiOCH), with 2.8 Si–CH₃ and 1.4 OH per nm²", "what_changes": "the inhibitor"}], "method": {"slab": "The slab was cut from a glass that the learned potential PET-MAD-S 1.6 quenched from the melt, and that r²SCAN+rVV10 relaxed to zero stress. Its lower part is held, and the cut bonds there are capped with H or OH. That potential chose which silanols to condense, and CH₃ then took the place of four of the six OH that were left. One OH lies in the open, and the other is sheltered, on a Si that also bears a CH₃. r²SCAN+rVV10 relaxed that, and found none of a learned potential's annealed forms lower. Learned potentials proposed the layer's packing. For this record DFT relaxed all but the 34 held atoms of the slab's 121 (Si₃₀C₇H₂₈O₅₆), in a periodic cell of 12.05 by 12.04 Å at 91° (1.45 nm²) that is 30 Å high.", "dft": "Plane-wave PAW DFT, with a cutoff of 540 eV (around which the plane waves fade out), the Γ point alone, Gaussian smearing of 0.01 eV and a dipole correction. Each gas is one molecule in a box, at the same cutoff. Structures were converged on r²SCAN+rVV10's own forces, to 0.05 eV/Å, or at worst 0.1, unless a doubt says otherwise, by our optimiser, in which a learned potential only chooses the next point. Each energy is then a single point with a search for lower electronic states, magnetic ones included. The values in HSE06-D3(BJ), optB88-vdW, rev-vdW-DF2 and ωB97M-V are such single points on r²SCAN+rVV10's structures, and not those methods' own minima or saddles.", "search": "The structures were proposed by the potential PET-MAD (PET-MAD-S 1.6, learned from r²SCAN without spin), with D3(BJ) added. For binding, the whole precursor was dropped on the layer from up to 32 starts, and the lowest were briefly annealed with the layer. A reaction's own start counts as bound too, unless the potential's way in to it has a hump that would hinder it. A lower start behind such a hump is noted, or listed as a reaction if it binds by over 1.8 eV. Each search's energies count from the lowest, in DFT, of a few forms of the layer alone, among them any lower one that it had itself made. These reactions were searched, unless a note says otherwise: the sort that is fastest on the clean face and up to two others, at the roomiest places that the layer leaves, and the likeliest of a few sorts of attack on the inhibitor. For each, the precursor was lowered into the layer from up to 32 starts, held with its bonds half made, and annealed. The lowest structures were climbed to saddles, or scanned along those bonds. Where the top was low, the precursor was also drawn back out by stages, to look for a higher point on its way in. DFT then converged the best path's top and its products, but didn't follow the path between them. A saddle has a negative curvature in DFT along the reacting bonds, and may have soft unstable motions besides. Where none was reached, the top is a structure that springs held, without the springs' energy, which can lie above or below the true saddle. Where the way in has a top too, the values are for the one whose free energy at 500 K is estimated to be higher, and each rate takes whichever is higher by its own method and temperature. A second learned potential also annealed some of the best structures, and its structure is used where DFT found that clearly lower. A lower pose or path, or another reaction altogether, may exist.", "states": "All of these are r²SCAN+rVV10's, unless a key names another method. An atom's number is its place in the cell, and a bonded neighbour is any atom within about 1.3 times the sum of the covalent radii, which at a saddle can be a mere contact. Energies count from the surface before the step, with any arriving gas far away. A slab's gap and edges are those of the whole thin slab at its k-points, surface states and underside included, so they aren't the material's own. The dipole is the whole cell's, and is positive where its positive end is on top. The room above a site is the mean distance to the inhibitors' nearest heavy atom from points 1.5, 3 and 4.5 Å above it, each counted up to 6 Å. Positions are those of the precursor and the atoms that hold it, with the vacuum along +z.", "rates": "Rates are by transition-state theory, from each named method's energies on r²SCAN+rVV10's structures, with a value for each temperature. The spread is the range of the methods' logarithms. rev-vdW-DF2 and optB88-vdW are close kin, so their agreement shows little. Gases are ideal, with their translation, rigid rotation, symmetry number and spin. Estimated vibrations come from a rule of ours, which turns a gas's rigid motions into soft vibrations and is fitted to calculated ones, so their prefactors are only typical ones. On 919 calculated states, most of them outside that fit, it misses the free energy's thermal part by 12% on average (about 13-fold in a rate at 280 °C), and by far more with bulky ligands, so it's shifted to match a like calculated state where there is one. For a bulky precursor that is bonded or reacting on an insulator's layer, that shift instead comes from fits of ours to how tightly its structure is held, made on about 4,000 calculated states. With each face left out in turn, they miss those states' thermal part by 5% on average (about threefold in a rate at 250 °C). They're less sure in the most crowded states, and at a top that is no saddle. Every site is taken to cover 0.2 nm², to match the calculated one, to ignore its neighbours and to trap each molecule that strikes it while it's empty. Desorption follows from that by detailed balance. “At once” marks a constant over kT/h, about 10¹³ s⁻¹, where this theory fails and no spread is given. A reaction's rate is how fast an unreacted site is converted for good, if that were its only reaction. A product can fall back until its by-product leaves, or until a further step uses it up, which is assumed to take a second. Only the time that a site spends unreacted is counted, so a rate can exceed that step's. The rate includes the wait for a molecule, so it can't exceed the collisions, and methods that all reach that limit may still differ on the barrier. Tunnelling, other conformers and a weakly bound molecule's free gliding are left out, so the spread isn't the whole error. These are single steps on an ideal face, and not rates of growth."}, "known_errors": ["This method's transition states missed our check against measurements: r²SCAN+rVV10 put 18 of 19, mostly of small molecules on silicon and metals, lower against the gas than experiments do, and was off by 0.38 eV on average (76% of their mean size, or 3.7 decades in a rate at 250 °C), and rev-vdW-DF2 by 0.30 eV (59%). A second check judged r²SCAN+rVV10's mean errors by pass marks that we fixed beforehand. Its measurements are mostly of small molecules, and its desorptions mostly of weakly bound ones, near 200 K. The 55 free-energy barriers to desorption from metals were 22% off, mostly too high, which passes, but is no better than guessing one value for all (rev-vdW-DF2 was 30% off, mostly too low, and misses). Without Au and Ag r²SCAN+rVV10's error is 32%, which would miss. The 31 on bare oxides and graphite were 18% off, which passes (rev-vdW-DF2 was 29% off, and misses). The 20 prefactors of desorption were 1.5 decades off, mostly too high, which only just passes, but is no better than guessing one value for all. The 16 free-energy barriers to a first reaction on metals were 26% off, mostly too low, which misses (rev-vdW-DF2 was 26% off, mostly too low, and misses). The 14 free-energy barriers to a layer's decomposition on metals were 51% off, mostly too high, which misses, and is no better than guessing one value for all (rev-vdW-DF2 was 50% off, and misses). The worst was four times too high, in a perfect layer that left its fragments no free site, and 3 more layers gave no value. The 10 chances that a precursor reacts at a collision were 4.2 decades off, too high in 8, which misses, and is no better than guessing one value for all (rev-vdW-DF2 was 4.0 decades off, too high in 8, and misses). About half of those references are our estimates from the dose that saturates a face, whereas the calculation is for its best site. The 12 chances that H₂ or CH₄ reacts at a collision with a metal were 1.6 decades off, too high in 12, which passes (rev-vdW-DF2 was 1.0 decades off, too high in 10, and passes). The 43 full layers' densities were 27% off, which misses. On metals the outcome was right for 42 of 43 molecules that react on heating, and 18 of 27 that leave whole, which misses. Another 5 of its slowest cases hadn't ended. No rate was checked for a precursor of Mo, Ru or Hf, on a native oxide, or for any precursor on a layer.", "The layer is one packing in a small periodic cell, on an ideal slab, and a missing molecule repeats in every cell. A real layer has a range of gaps, and boundaries and dirt, and can spread aside to make room. A co-reactant can also change it, as by hydrolysing a silane's remaining ligands. So these numbers don't say whether a real film grows. No barrier in a layer has been checked against a measurement.", "Forty cases on layers were searched again, from another seed and with twice the effort. In r²SCAN+rVV10, 76 bound states moved by 0.06 eV on average (5% of the binding), and three were lower by 0.2 to 0.9 eV. 126 reactions' tops moved by 0.15 eV (13% of their mean distance from the gas's level): 12 were lower by 0.2 to 1.3 eV, and 14 higher by 0.2 to 1.0. So the fastest rate at 250 °C moved over a hundredfold on 17 of 75 faces. Both searches share their potentials and their rules for sites, and can miss the same path.", "Outside the rates, energies are electronic ones, extrapolated to no smearing, with no zero-point, thermal or entropy terms and no spin–orbit coupling. They hold for this slab and coverage, and the slab's size wasn't varied for this case.", "These are calculated steps on ideal slabs, and no forecast of whether or where a film grows, even where the methods agree. A rule that we built on such steps called 22 of 50 published cases of selective deposition rightly (44%), where always saying “no selectivity” gets 25.", "The SiOCH slab may not be in its lowest form. "], "doubts": ["This is one patch of 1.5 nm² of one glass, whose sites differ from each other and from other patches'. It has strained small rings, and hollows about 5 Å deep. Its methyls are all on top, where a real low-k film also has them inside, and often pores."], "on_the_full_layer": {"the_layer_alone": {"room_above_the_roomiest_site_Å": 6.0, "gap_eV": {"r²SCAN+rVV10": 5.81, "HSE06-D3(BJ)": 6.68}, "band_edges_from_the_vacuum_eV": {"r²SCAN+rVV10": {"highest_filled": -7.05, "lowest_empty": -1.24}, "HSE06-D3(BJ)": {"highest_filled": -7.72, "lowest_empty": -1.04}}, "dipole_e_Å": 0.0}, "binding": {"value": {"quantity": "adsorption energy of the whole precursor, which is negative where it binds", "eV": {"r²SCAN+rVV10": -0.7, "HSE06-D3(BJ)": -0.77, "optB88-vdW": -0.92, "rev-vdW-DF2": -0.62, "ωB97M-V": -0.8}, "agreement": "The slab's 5 methods with dispersion agree on the sign, and span 0.30 eV, or 43% of r²SCAN+rVV10's value."}, "held_by": "no bond or hydrogen bond, going by distances", "shortest_distances_Å": {"its Ru to the face's H": 3.08}, "height_of_its_Ru_above_the_undisturbed_layer's_highest_heavy_atom_Å": 0.2, "bader_charge_of_the_bound_molecule_e": 0.02}, "reactions": [{"sort": "exchange of its dmpd with the face's O–H", "equation": "O–H* + Ru(EtCp)(dmpd) → O–Ru(EtCp)* + Hdmpd"}, {"sort": "an attack across the Si–O bond that anchors the inhibitor", "equation": "O–[C₃H₉Si]* + Ru(EtCp)(dmpd) → O–Ru(EtCp)* + [C₃H₉Si]dmpd", "outcome": "DFT converged a saddle, which in the learned potential leads from the whole precursor to the products. On the way in between the inhibitors, the potential found no hump that lay above both its own top of the reaction and a level 1.1 eV under the gas.", "values": [{"quantity": "energy of the saddle, from the layer and the gas apart", "eV": {"r²SCAN+rVV10": 2.53, "HSE06-D3(BJ)": 2.68, "optB88-vdW": 2.23, "rev-vdW-DF2": 2.62, "ωB97M-V": 2.5}, "agreement": "The slab's 5 methods with dispersion agree on the sign, and span 0.45 eV, or 18% of r²SCAN+rVV10's value."}, {"quantity": "barrier, from the bound precursor to the saddle", "eV": {"r²SCAN+rVV10": 3.23, "HSE06-D3(BJ)": 3.46, "optB88-vdW": 3.15, "rev-vdW-DF2": 3.24, "ωB97M-V": 3.29}, "agreement": "The slab's 5 methods with dispersion span 0.31 eV, or 10% of r²SCAN+rVV10's value."}, {"quantity": "reaction energy with all the products on the surface, from the layer and the gas apart", "eV": {"r²SCAN+rVV10": 1.19, "HSE06-D3(BJ)": 1.33, "optB88-vdW": 0.9, "rev-vdW-DF2": 1.29, "ωB97M-V": 1.11}, "agreement": "The slab's 5 methods with dispersion agree on the sign, and span 0.43 eV, or 36% of r²SCAN+rVV10's value."}, {"quantity": "reaction energy with its last product in the gas, from the layer and the gas apart", "eV": {"r²SCAN+rVV10": 2.95, "HSE06-D3(BJ)": 2.85, "optB88-vdW": 2.7, "rev-vdW-DF2": 2.8, "ωB97M-V": 2.84}, "agreement": "The slab's 5 methods with dispersion agree on the sign, and span 0.25 eV, or 8% of r²SCAN+rVV10's value."}], "states": [{"state": "the reaction's top", "energy_eV": 2.53, "lengths_Å": {"Si109–C139": 2.32, "Ru122–O106": 2.53, "Si109–O106": 1.86, "Ru122–C139": 3.4, "Ru122–C140": 2.91, "Ru122–C142": 2.22, "Ru122–C143": 2.15, "Ru122–C145": 2.18}, "height_of_its_Ru_above_the_undisturbed_layer's_highest_heavy_atom_Å": -0.3, "bonded_neighbours_Å": {"O106": "Si71 1.63, Si109 1.86", "Si109": "O106 1.86, C118 1.87, C114 1.89, C110 1.94, C139 2.32", "Ru122": "8 C at 2.10 to 2.22", "C139": "H147 1.08, H146 1.08, C140 1.39, Si109 2.32"}, "bader_charges_e": {"O106": -1.62, "Si109": 2.88, "Ru122": 0.75, "C139": -0.24}, "gap_eV": {"r²SCAN+rVV10": 2.27, "HSE06-D3(BJ)": 3.12}, "dipole_e_Å": 0.38}, {"state": "the products on the surface", "energy_eV": 1.19, "lengths_Å": {"Si109–C139": 1.91, "Ru122–O106": 2.22, "Si109–O106": 3.4, "Ru122–C139": 3.15, "Ru122–C140": 2.32, "Ru122–C142": 2.19, "Ru122–C143": 2.2, "Ru122–C145": 2.18}, "height_of_its_Ru_above_the_undisturbed_layer's_highest_heavy_atom_Å": -0.6, "bonded_neighbours_Å": {"O106": "Si71 1.59, Ru122 2.22", "Si109": "C114 1.86, C118 1.88, C110 1.88, C139 1.91", "Ru122": "9 C at 2.15 to 2.32, O106 2.22", "C139": "H147 1.09, H146 1.10, C140 1.51, Si109 1.91"}, "bader_charges_e": {"O106": -1.49, "Si109": 2.92, "Ru122": 0.91, "C139": -0.64}, "gap_eV": {"r²SCAN+rVV10": 2.74, "HSE06-D3(BJ)": 3.86}, "dipole_e_Å": 0.66}, {"state": "the surface without what leaves", "energy_eV": 2.95, "lengths_Å": {"Ru122–O106": 1.93}, "height_of_its_Ru_above_the_undisturbed_layer's_highest_heavy_atom_Å": -0.9, "bonded_neighbours_Å": {"O106": "Si71 1.60, Ru122 1.93", "Ru122": "O106 1.93, C128 2.08, C127 2.08, C129 2.12, C124 2.12, C123 2.16"}, "bader_charges_e": {"O106": -1.44, "Ru122": 0.75}, "gap_eV": {"r²SCAN+rVV10": 2.52, "HSE06-D3(BJ)": 3.77}, "dipole_e_Å": 0.28}]}], "not_searched": ["The clean face's reaction O–H* + Ru(EtCp)(dmpd) → O–Ru(dmpd)* + EtCpH wasn't searched here."], "rates": {"celsius": [150, 250, 350], "gas_pressure_Pa": 10, "log10_collisions_with_a_site_per_second": [4.2, 4.1, 4.1], "the_whole_molecule": {"vibrations": "estimated", "entropy_of_adsorption_J_per_mol_K_at_250_C_and_1_bar": -210, "desorption": {"log10_rate_constant_per_second": {"r²SCAN+rVV10": [11.9, "at once", "at once"], "rev-vdW-DF2": [12.8, "at once", "at once"], "optB88-vdW": [9.3, 11.2, 12.4], "HSE06-D3(BJ)": [11.0, 12.5, "at once"], "ωB97M-V": [10.7, 12.3, "at once"], "spread": [3.5, null, null]}}, "log10_share_of_sites_taken_if_it_did_not_react": {"r²SCAN+rVV10": [-7.7, -9.1, -10.0], "rev-vdW-DF2": [-8.7, -9.9, -10.7], "optB88-vdW": [-5.1, -7.0, -8.3], "HSE06-D3(BJ)": [-6.8, -8.4, -9.4], "ωB97M-V": [-6.5, -8.2, -9.3], "spread": [3.6, 2.9, 2.4]}}, "reactions": [{"equation": "O–H* + Ru(EtCp)(dmpd) → O–Ru(EtCp)* + Hdmpd"}, {"equation": "O–[C₃H₉Si]* + Ru(EtCp)(dmpd) → O–Ru(EtCp)* + [C₃H₉Si]dmpd, where the inhibitor's group is in square brackets", "vibrations": "estimated", "over_its_transition_state_from_the_bound_molecule": {"log10_prefactor_per_second_at_250_C": 12.6, "log10_rate_constant_per_second": {"r²SCAN+rVV10": [-25.7, -18.3, -13.4], "rev-vdW-DF2": [-25.8, -18.5, -13.5], "optB88-vdW": [-24.7, -17.6, -12.7], "HSE06-D3(BJ)": [-28.4, -20.5, -15.2], "ωB97M-V": [-26.4, -19.0, -13.9], "spread": [3.7, 2.9, 2.5]}}, "log10_rate_per_site_per_second_if_it_were_the_only_reaction": {"r²SCAN+rVV10": [-33.4, -27.5, -23.4], "rev-vdW-DF2": [-34.5, -28.4, -24.2], "optB88-vdW": [-29.8, -24.6, -21.0], "HSE06-D3(BJ)": [-35.2, -28.9, -24.6], "ωB97M-V": [-33.0, -27.1, -23.1], "spread": [5.4, 4.3, 3.6]}}]}}, "run_times": ["annealing of the layer with the learned potential PET-MAD and D3(BJ) (121 atoms): 353 s on 16 vCPUs (AMD EPYC).", "search for the precursor's poses on the layer with the learned potential PET-MAD and D3(BJ) (156 atoms): 676 s on 16 vCPUs (AMD EPYC).", "search for the precursor's reaction in the layer with the learned potential PET-MAD and D3(BJ), 2 runs (156 atoms): 2,383 to 3,613 s each on 16 vCPUs (AMD EPYC).", "r²SCAN+rVV10 relaxation of a molecule in the DFT code, with the learned potential PET-MAD choosing the steps (35 atoms): 44 s on 16 vCPUs (AMD EPYC).", "r²SCAN+rVV10 single point of a molecule in the DFT code, with a search for lower electronic states (35 atoms): 50 s on 16 vCPUs (AMD EPYC).", "r²SCAN+rVV10 relaxation, with the learned potential PET-MAD choosing the steps, 10 runs (121 to 156 atoms): 27 to 414 s each on 16 vCPUs (AMD EPYC, Intel Xeon).", "anneals by molecular dynamics, and relaxations with a learned potential, and not DFT, 3 runs (156 atoms): 172 to 182 s each on one shared H100.", "r²SCAN+rVV10 single point, with a search for lower electronic states, 9 runs (121 to 156 atoms): 78 to 212 s each on 16 vCPUs (AMD EPYC).", "r²SCAN+rVV10 search for a saddle in the DFT code, with the learned potential PET-MAD choosing the steps, 2 runs (156 atoms): 161 to 393 s each on 16 vCPUs (Intel Xeon).", "r²SCAN+rVV10 held relaxation, with the learned potential PET-MAD choosing the steps (156 atoms): 426 s on 16 vCPUs (Intel Xeon).", "r²SCAN+rVV10 relaxation of a molecule in the DFT code, with the learned potential PET-MAD choosing the steps, 2 runs (19 to 31 atoms): 43 to 57 s each on 8 vCPUs (AMD EPYC).", "r²SCAN+rVV10 single point of a molecule in the DFT code, with a search for lower electronic states, 2 runs (19 to 31 atoms): 53 to 213 s each on 8 vCPUs (AMD EPYC, Intel Xeon).", "rev-vdW-DF2 single point, with a search for lower electronic states (121 atoms): 50 s on 16 vCPUs (AMD EPYC).", "optB88-vdW single point, with a search for lower electronic states (121 atoms): 70 s on 16 vCPUs (AMD EPYC).", "HSE06-D3(BJ) single point, with a search for lower electronic states (121 atoms): 13 s on one H200.", "ωB97M-V single point, with a search for lower electronic states (121 atoms): 31 s on one H200.", "rev-vdW-DF2 single point of a molecule in the DFT code, with a search for lower electronic states (35 atoms): 26 s on 16 vCPUs (AMD EPYC).", "optB88-vdW single point of a molecule in the DFT code, with a search for lower electronic states (35 atoms): 31 s on 16 vCPUs (AMD EPYC).", "HSE06-D3(BJ) single point of a molecule in the DFT code, with a search for lower electronic states, 2 runs (31 to 35 atoms): 12 to 14 s each on one H100.", "ωB97M-V single point of a molecule in the DFT code, with a search for lower electronic states (35 atoms): 19 s on one H200.", "rev-vdW-DF2 single point of a molecule in the DFT code, with a search for lower electronic states, 2 runs (19 to 31 atoms): 24 to 29 s each on 8 vCPUs (AMD EPYC).", "optB88-vdW single point of a molecule in the DFT code, with a search for lower electronic states, 2 runs (19 to 31 atoms): 23 to 29 s each on 8 vCPUs (AMD EPYC).", "HSE06-D3(BJ) single point of a molecule in the DFT code, with a search for lower electronic states (19 atoms): 54 s on 8 vCPUs (Intel Xeon).", "ωB97M-V single point of a molecule in the DFT code, with a search for lower electronic states (19 atoms): 111 s on 8 vCPUs (AMD EPYC).", "ωB97M-V single point of a molecule in the DFT code, with a search for lower electronic states (31 atoms): 18 s on one H100.", "rev-vdW-DF2 single points on 8 structures in the DFT code, with a search for lower electronic states (156 atoms): 1,088 s on 16 vCPUs (Intel Xeon).", "optB88-vdW single points on 8 structures in the DFT code, with a search for lower electronic states (156 atoms): 358 s on 16 vCPUs (AMD EPYC).", "HSE06-D3(BJ) single points on 8 structures in the DFT code, with a search for lower electronic states (156 atoms): 126 s on one H100.", "ωB97M-V single points on 8 structures in the DFT code, with a search for lower electronic states (156 atoms): 342 s on one H100."]}